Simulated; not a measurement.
{"capacitor": "A film of polar (Pca2₁) ZrO₂ (001), 8 cation planes thick, at the polar bulk's lattice, between V(110) electrodes", "model": "It's a periodic stack at 0 K, which starts as one domain with abrupt, coherent interfaces, though the search may move their outermost anions. One slab of the electrode joins the film's top to the next image's bottom, which shorts the capacitor. The cell's area is 80.0 Å², each plane has 6 of the film's cations, and the electrodes are strained onto it. Unless a change is named, the film starts stoichiometric, with each face ending in half of a plane of O, one for each outermost cation. Polarisation is counted from the cubic fluorite's, with every O kept between its two planes of cations.", "method": "Plane-wave PAW DFT in VASP 6.6.1 at 520 eV, with 2 irreducible k-points, Gaussian smearing of 0.15 eV and no spin. For each face the learned potential PET-MAD proposed structures, from a basin-hopping search of the registry and the outermost atoms' places, at one orientation of the electrode. Where it found several low ones, they were ranked by three DFT steps each, in a film of 6 cation planes whose middle was held as in the bulk. The whole stack's atoms and its third cell vector were then relaxed in r²SCAN+rVV10, with PET-MAD proposing the steps. Every other method is a single point on that structure. A barrier is the distance from the Fermi level to the film's band edge, extrapolated to its outermost cations along the straight line of the electrostatic potential at its middle's atoms, whose slope is the field. In a polar (001) fluorite that line is fitted with a tail from each face, which falls to 31% a plane, so its field is the one that the middle would have without the faces' distortions. r²SCAN+rVV10's edges are those of a crystal that repeats the film's middle, on a Γ-centred mesh and without spin–orbit coupling. Each other method's edges are those, moved by its difference from r²SCAN+rVV10 in the bulk. r²SCAN+rVV10, PBEsol, LDA and RPBE, whose gaps are too small, are each self-consistent in the whole stack. The values with HSE06's edges keep r²SCAN+rVV10's potential and Fermi level in the stack. The polarisation is the Berry phase of the crystal that repeats the middle, and the displacement field adds the electrons' response to the film's field, by PBEsol's optical permittivity. A layer's offset is null where it lacks a fifth or more of the bulk's anions. A contact is a pair within 1.2 times the sum of its covalent radii, and isn't a bond where anions lie between two metals.", "known_errors": "These ideal interfaces miss our marks against measured ones, which are rough, oxidised and full of defects. Our 52 barriers with HSE06's edges are a mean of 0.6 eV (28%) off, counting three that we couldn't calculate as wholly wrong, and their changes between electrodes 0.47 eV (94%), with 71% of signs right. In GaN the Fermi level always came out too near the valence band, by up to 1.2 eV. In our own tests, HSE06 in the whole stack differed from its edges alone by a mean of 0.15 eV, and by up to 0.7 (25%). An electrode twice as thick moved two stacks' barriers by up to 0.07 eV (3%), and Quantum ESPRESSO matched VASP's PBEsol barriers to a mean of 0.01 eV (under 1%). The barriers' changes on switching also miss our mark. Eight are a mean of 0.7 eV (130%) from measured ones, which is worse than guessing no change. SrRuO₃'s screening length on BaTiO₃ is 2.1 and 3.4 times two measured ones. An electrode twice as thick moved two stacks' changes by 0.05 eV (14 and 10%). Faces of nearly the same energy can have very different barriers, and the search can miss a lower one. Between HfO₂, Hf₀.₅Zr₀.₅O₂ and ZrO₂ on one electrode, beyond the usual shift between those films, 30% of the barriers differed by over 0.25 eV (14% of their mean), and the worst by 2.5 eV, which can reverse the change on switching. So such a difference may come from the face that was found, and not from the film or electrode.", "numerical_checks": "The relaxation took 9 DFT points, and left a largest force of 0.041 eV/Å. With the faces' tails fitted, r²SCAN+rVV10's voltage across the film, as the top's barrier less the bottom's, is -0.61 V, where a plain line gives -0.65. A single point with spin ended with moments of up to 1.05 µB, on V, and an energy 0.222 eV a cell lower. A finer k-mesh moves PBEsol's barriers by up to 0.010 eV (0.3% of its gap), and the voltage across the film from -0.462 to -0.470 V (by 2%). Spin moves r²SCAN+rVV10's barriers by up to 0.022 eV (0.5% of its gap), and the voltage across the film from -0.613 to -0.595 V (by 3%).", "doubts": ["Some of these results are doubtful; see the notes after them."], "the_film's_bulk": {"lattice": "stress-free", "atoms_in_its_cell": 12, "that_cell's_r²SCAN+rVV10_edges_A": [5.269, 5.059, 5.081], "angles_deg": [90.0, 90.0, 90.0], "gaps_eV": {"r²SCAN+rVV10": 4.39, "PBEsol": 3.83, "LDA": 3.79, "RPBE": 3.93, "TASK": 5.1, "HSE06": 5.53}, "the_polar_phase's_r²SCAN+rVV10_polarisation_across_the_film_uC_per_cm2": 54.3, "its_PBEsol_optical_permittivity": 5.43}, "the_electrodes": {"crystal": "bcc V", "face": "V(110)", "r²SCAN+rVV10_bulk_a_b_c_A": [2.979, 2.979, 2.979], "principal_strains_to_fit_the_film_percent": [4.0, 2.1], "atomic_planes": 5, "atoms_in_its_first_plane": {"V": 12}}, "on_switching": {"about": "The downward state is the upward one inverted. Each polarity has its own lowest interfaces, so these include any change in their bonding or registry, which a real electrode may not follow. The effective screening length is ε₀ times the barrier's change over the displacement field's, and is negative where that bonding outweighs the imperfect screening.", "either_electrode": {"electron_barrier_with_the_polarisation_pointing_away_less_towards_it_eV": {"r²SCAN+rVV10": 0.61, "PBEsol": 0.46, "LDA": 0.43, "RPBE": 0.51, "the_methods_agree_in_sign": "yes", "PBEsol_on_a_finer_k-mesh": 0.47, "r²SCAN+rVV10_with_spin": 0.59}, "r²SCAN+rVV10_effective_screening_length_A": 0.06}}, "polarised_upwards": {"outcome": "It stays polar, with 86% of the bulk's polarisation across its middle.", "between_the_outermost_cation_planes_A": 17.65, "barriers_at_the_bottom_and_top_eV": {"HSE06's edges on r²SCAN+rVV10's line-up": {"for_electrons": [1.29, 0.68], "for_holes": [4.26, 4.87]}, "r²SCAN+rVV10": {"for_electrons": [0.88, 0.27], "for_holes": [3.53, 4.15]}, "PBEsol": {"for_electrons": [0.71, 0.25], "for_holes": [3.14, 3.6]}, "LDA": {"for_electrons": [0.67, 0.24], "for_holes": [3.14, 3.57]}, "RPBE": {"for_electrons": [0.75, 0.24], "for_holes": [3.2, 3.72]}, "PBEsol_on_a_finer_k-mesh": {"for_electrons": [0.72, 0.25], "for_holes": [3.13, 3.6]}, "r²SCAN+rVV10_with_spin": {"for_electrons": [0.86, 0.27], "for_holes": [3.55, 4.15]}}, "upward_field_in_the_film_MV_per_cm": {"r²SCAN+rVV10": -3.5, "PBEsol": -2.6, "LDA": -2.4, "RPBE": -2.9}, "r²SCAN+rVV10_in_the_middle": {"upward_polarisation_of_its_structure_at_no_field_uC_per_cm2": 47.0, "upward_displacement_field_uC_per_cm2": 45.3, "strain_across_the_film_percent": 0.3}, "r²SCAN+rVV10_cation_planes_from_the_bottom": {"height_A": [0.0, 2.51, 5.06, 7.6, 10.15, 12.7, 15.27, 17.65], "cations'_offset_above_their_layer's_anions_A": [null, 0.25, 0.26, 0.26, 0.26, 0.25, 0.24, null], "that_offset_in_the_bulk_A": [0.29, 0.29, 0.29, 0.29, 0.29, 0.29, 0.29, 0.29], "states_at_the_Fermi_level_per_eV_and_cation": [0.15, 0.014, 0.0014, 0.00054, 0.0019, 0.021, 0.056, 0.29], "nearest_phase_of_each_pair_of_neighbouring_layers": ["polar upwards", "polar upwards", "polar upwards", "polar upwards", "polar upwards", "polar upwards", "polar upwards, but distorted"], "cations'_mean_Bader_charge_e": [2.34, 2.68, 2.68, 2.68, 2.68, 2.68, 2.65, 2.05]}, "r²SCAN+rVV10_interfaces": {"bottom": {"outermost_cations_to_the_electrode's_first_plane_A": 2.7, "that_plane's_buckling_A": 0.28, "outermost_non-metals'_heights_beyond_those_cations_A": {"O": [1.39, 1.41, 1.42, 1.42, 1.43, 1.44]}, "contacts_from_the_film_to_the_electrode": [{"pair": "O–V", "per_nm2": 22.5, "shortest_and_mean_A": [1.97, 2.07]}, {"pair": "Zr–V", "per_nm2": 32.5, "shortest_and_mean_A": [2.75, 3.45]}], "Bader_charge_of_the_electrode's_nearer_half_e_per_nm2": 4.64, "outermost_non-metals'_mean_Bader_charges_e": {"O": -1.36}, "search": "PET-MAD relaxed 192 structures, and DFT tried 4. In J/m² over the chosen one they had 0.00, 0.16, 0.12, 0.18 in r²SCAN+rVV10, roughly, and 0.00, 0.12, 0.12, 0.12 on PET-MAD."}, "top": {"outermost_cations_to_the_electrode's_first_plane_A": 2.48, "that_plane's_buckling_A": 0.35, "outermost_non-metals'_heights_beyond_those_cations_A": {"O": [0.78, 0.99, 1.11, 1.15, 1.16, 1.17]}, "contacts_from_the_film_to_the_electrode": [{"pair": "O–V", "per_nm2": 21.3, "shortest_and_mean_A": [1.94, 2.1]}, {"pair": "Zr–V", "per_nm2": 31.3, "shortest_and_mean_A": [2.66, 3.21]}], "the_film_is_reconstructed_here": "Its atoms under the outermost cations lie up to 0.7 Å from the bulk's sites.", "Bader_charge_of_the_electrode's_nearer_half_e_per_nm2": 3.74, "outermost_non-metals'_mean_Bader_charges_e": {"O": -1.36}, "search": "PET-MAD relaxed 192 structures, and DFT tried 4. In J/m² over the chosen one they had 0.04, 0.00, 0.16, 0.14 in r²SCAN+rVV10, roughly, and -0.03, 0.00, 0.01, 0.02 on PET-MAD."}}, "r²SCAN+rVV10_structure": {"formula": "O96Zr48V60", "cell_A": [[5.269, 0.0, 0.0], [0.0, 15.177, 0.0], [-2.414, 0.994, 30.888]], "only_these_atoms_are_printed": "those from 0.7 Å inside the outermost cations' planes to 3.7 Å outside", "atoms_x_y_z_A": "V 0.71 5.00 -2.84; V 1.56 7.45 -2.84; V 4.14 7.45 -2.74; V 5.23 9.92 -2.74; V 3.53 12.45 -2.73; V 3.39 5.03 -2.72; V 4.79 14.91 -2.70; V 2.27 2.56 -2.70; V 0.94 12.40 -2.67; V 2.59 10.00 -2.62; V 4.92 2.38 -2.57; V 2.16 15.11 -2.57; O 1.25 8.87 -1.44; O 0.93 3.54 -1.43; O 3.58 3.56 -1.42; O 3.91 8.95 -1.42; O 0.88 13.95 -1.41; O 3.53 14.03 -1.39; Zr 2.54 7.67 -0.06; Zr 5.14 4.97 -0.05; Zr 5.18 10.04 0.00; Zr 2.48 12.73 0.01; Zr 5.09 15.10 0.05; Zr 2.45 2.56 0.05; O 3.45 5.99 0.69; O 0.82 6.63 0.70; Zr 2.38 0.18 17.51; Zr 5.01 12.57 17.54; Zr 2.32 5.06 17.63; Zr 5.16 7.48 17.66; Zr 2.34 10.21 17.68; Zr 4.93 2.67 17.89; O 0.59 0.89 18.43; O 1.86 6.85 18.64; O 3.10 1.74 18.76; O 0.39 9.24 18.80; O 3.80 11.51 18.82; O 1.32 11.82 18.83; V 2.73 3.30 20.00; V 4.44 0.71 20.01; V 3.56 6.07 20.02; V 1.85 8.44 20.06; V 3.72 13.46 20.10; V 1.78 0.81 20.11; V 0.83 5.95 20.11; V 0.03 10.88 20.13; V 1.01 13.36 20.16; V 4.43 8.50 20.25; V 2.65 11.00 20.30; V 0.06 3.62 20.35"}}, "notes_on_the_results": {"doubts": ["In this stack, in r²SCAN+rVV10 a band edge at a face is within 0.3 eV of the Fermi level or past it, so carriers may spill into the film and screen it more than they would with the true gap.", "In this stack, the top face's electron barrier hardly rises from PBEsol to r²SCAN+rVV10, though the gap does, so electrons in the film probably pin it, and its value with HSE06's edges may be too high."]}, "run_times": ["r²SCAN+rVV10 relaxation of the film's bulk crystal in VASP (12 atoms): 608 s on 32 vCPUs (AMD EPYC).", "r²SCAN+rVV10, PBEsol, LDA, RPBE, TASK band edges of the film's bulk crystal in VASP (12 atoms): 92 s on 32 vCPUs (AMD EPYC).", "HSE06 band edges of the film's bulk crystal in VASP (12 atoms): 2,387 s on 32 vCPUs (AMD EPYC).", "r²SCAN+rVV10 Berry phases and PBEsol optical permittivity of the film's bulk crystal in VASP (12 atoms): 736 s on 32 vCPUs (AMD EPYC).", "r²SCAN+rVV10 relaxation of an electrode's bulk crystal in VASP (2 atoms): 310 s on 16 vCPUs (AMD EPYC).", "search for an interface's structure with the learned potential PET-MAD, 2 runs (132 atoms): 596 to 955 s each on 32 vCPUs (AMD EPYC, Intel Xeon).", "first relaxation of a capacitor with the learned potential PET-MAD, 8 runs (168 to 204 atoms): 15 to 28 s each on 8 vCPUs (AMD EPYC).", "r²SCAN+rVV10 relaxation of a capacitor in VASP, with steps from PET-MAD, 8 runs (168 to 204 atoms): 1,999 to 7,190 s each on 32 vCPUs (AMD EPYC, Intel Xeon).", "r²SCAN+rVV10 single point of a capacitor in VASP, with Bader charges by critic2 (204 atoms): 1,337 s on 32 vCPUs (Intel Xeon).", "PBEsol, LDA, RPBE single points of a capacitor in VASP (204 atoms): 2,260 s on 32 vCPUs (AMD EPYC).", "PBEsol single point of a capacitor in VASP (204 atoms): 2,451 s on 32 vCPUs (AMD EPYC).", "r²SCAN+rVV10 single point of a capacitor with spin in VASP (204 atoms): 8,427 s on 32 vCPUs (AMD EPYC).", "single points of a capacitor in VASP, with no result: 3,673 s on 32 vCPUs (AMD EPYC).", "r²SCAN+rVV10 band edges and Berry phase of a crystal that repeats the film's middle in VASP (12 atoms): 92 s on 32 vCPUs (AMD EPYC)."]}